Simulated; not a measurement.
{"formula": "K2Sn2S5", "space_group": "C2/c", "property": "relaxed structure and ground state", "method": {"name": "revPBE", "program": "dft", "in_general": "The crystal is relaxed with density functional theory in a plane-wave PAW code, using revPBE, a GGA functional, with spin. DFT starts from a learned potential's guess (PET-MAD or PET-OMat) where that lies near the starting structure, and from the starting structure too where the guess goes far. A few collinear magnetic orders are tried wherever a moment survives, and the relaxation keeps the starting symmetry unless such an order lowers it. All this is at 0 K, for perfectly ordered crystals, without zero-point energy, spin–orbit coupling, a Hubbard U or long-range dispersion forces."}, "values": {"volume_Å3_per_atom": 29.48, "density_g_per_cm3": 2.98, "formation_energy_eV_per_atom": -0.723, "band_gap_eV": 1.39, "least_direct_gap_eV": 1.59, "magnetic_order": "none"}, "structure": {"cell": {"a": 11.355, "b": 8.292, "c": 11.864, "beta": 108.18}, "sites": [["K", "8f", 0.214, 0.1647, 0.3135], ["Sn", "8f", 0.0952, 0.3484, 0.9437], ["S", "4e", 0, 0.7996, 0.25], ["S", "8f", 0.011, 0.368, 0.1122], ["S", "8f", 0.1939, 0.0601, 0.0325]], "relaxed_in": "revPBE", "starting_structure": "a calculated one from the Materials Project", "before_relaxation": {"space_group": "C2/c", "cell": {"a": 11.124, "b": 7.84, "c": 11.684, "beta": 108.38}, "sites": [["K", "8f", 0.2193, 0.165, 0.3168], ["Sn", "8f", 0.0939, 0.3439, 0.9422], ["S", "4e", 0, 0.8164, 0.25], ["S", "8f", 0.0191, 0.3687, 0.1175], ["S", "8f", 0.1964, 0.0512, 0.0379]]}}, "notes_on_the_results": {"notes": ["Relaxed K₂Sn₂S₅: space group C2/c, 18 atoms in the primitive cell, 29.48 Å³ per atom, 2.98 g/cm³", "Neighbours: K has 8 S at 3.23 to 3.86 Å [1 more S at 4.07 Å]. Sn has 5 S at 2.44 to 2.71 Å [SnS₅ trigonal bipyramid]. S1 has 2 Sn at 2.53 Å (122° apart) and 4 K (2 at 3.73 and 2 at 3.81 Å). S2 has 2 Sn at 2.48 and 2.63 Å (97° apart) and 3 K (1 at 3.23, 1 at 3.40 and 1 at 3.86 Å). S3 has 2 Sn at 2.44 and 2.71 Å (92° apart) and 3 K (1 at 3.26, 1 at 3.38 and 1 at 3.74 Å). The shortest Sn–Sn distance is 3.72 Å and K–Sn 4.00 Å.", "Formation energy: −0.723 eV per atom, from bcc K (space group Im-3m), grey Sn (space group Fd-3m) and orthorhombic S₈ (space group Fddd).", "Magnetism: no moments survive from a start with parallel spins.", "Band gap (revPBE): 1.39 eV, indirect, from the zone-boundary point k = (1, 0, 0) to Γ. The least direct gap is 1.59 eV, at Γ. Here k is in the reciprocal axes of the conventional cell."]}, "run_times": {"this_calculation": ["revPBE single point, 2 runs (18 atoms): 10 s (24 k-points, spin-polarised) and 15 s (96 k-points) on 4 vCPUs (AMD EPYC).", "revPBE relaxation (18 atoms, 24 k-points, 7 steps): 15 s on 4 vCPUs (AMD EPYC).", "revPBE single point with band energies (18 atoms, 24 k-points, bands at 51 k-points): 6 s on 16 vCPUs (AMD EPYC).", "revPBE single point with band energies (18 atoms, 24 k-points, bands at 10 k-points): 9 s on 4 vCPUs (AMD EPYC).", "Together these used 4.9 vCPU-minutes."]}}